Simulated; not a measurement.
{"formula": "BaIn2O4", "space_group": "P2_1/c", "property": "relaxed structure and ground state", "method": {"name": "LAK", "program": "VASP 6.6.1", "in_general": "The crystal is relaxed with density functional theory in VASP, a plane-wave PAW code, using LAK, a meta-GGA functional, with spin. DFT starts from a learned potential's guess (PET-MAD or PET-OMat) where that lies near the starting structure, and from the starting structure too where the guess goes far. A few collinear magnetic orders are tried wherever a moment survives, and the relaxation keeps the starting symmetry unless such an order lowers it. All this is at 0 K, for perfectly ordered crystals, without zero-point energy, spin–orbit coupling, a Hubbard U or long-range dispersion forces. VASP gives the energies, forces and stresses, and our own optimiser moves the atoms and the cell, with the stress corrected for the finite cutoff."}, "structure": {"cell": {"a": 10.53, "b": 5.905, "c": 14.628, "beta": 110}, "sites": [["Ba", "4e", 0.0798, 0.2438, 0.4383], ["Ba", "4e", 0.2465, 0.7432, 0.3094], ["In", "4e", 0.0821, 0.2427, 0.1862], ["In", "4e", 0.2725, 0.7505, 0.57], ["In", "4e", 0.3788, 0.247, 0.6939], ["In", "4e", 0.4437, 0.2464, 0.4472], ["O", "4e", 0.0088, 0.0175, 0.2678], ["O", "4e", 0.0911, 0.694, 0.4465], ["O", "4e", 0.1885, 0.0437, 0.6145], ["O", "4e", 0.2163, 0.5081, 0.6552], ["O", "4e", 0.2841, 0.2023, 0.8173], ["O", "4e", 0.3677, 0.5774, 0.9803], ["O", "4e", 0.4181, 0.051, 0.0646], ["O", "4e", 0.4605, 0.5943, 0.1921]], "relaxed_in": "LAK", "starting_structure": "a calculated one from the Materials Project", "before_relaxation": {"space_group": "P2_1/c", "cell": {"a": 10.577, "b": 5.93, "c": 14.674, "beta": 109.97}, "sites": [["Ba", "4e", 0.0797, 0.2437, 0.4388], ["Ba", "4e", 0.2447, 0.7424, 0.3093], ["In", "4e", 0.0822, 0.2426, 0.1863], ["In", "4e", 0.2733, 0.7492, 0.5704], ["In", "4e", 0.3788, 0.2457, 0.6939], ["In", "4e", 0.4443, 0.2461, 0.4468], ["O", "4e", 0.0093, 0.0172, 0.2682], ["O", "4e", 0.0907, 0.6934, 0.4469], ["O", "4e", 0.1883, 0.0432, 0.6146], ["O", "4e", 0.2167, 0.5073, 0.6556], ["O", "4e", 0.2835, 0.2016, 0.8177], ["O", "4e", 0.3674, 0.5788, 0.9798], ["O", "4e", 0.4186, 0.0523, 0.0652], ["O", "4e", 0.4602, 0.5962, 0.1917]]}}, "values": {"volume_Å3_per_atom": 15.26, "density_g_per_cm3": 6.7, "formation_energy_eV_per_atom": -2.221, "band_gap_eV": 1.95, "least_direct_gap_eV": 1.95, "magnetic_order": "none"}, "notes_on_the_results": {"notes": ["Relaxed BaIn₂O₄: space group P2_1/c, 56 atoms in the primitive cell, 15.26 Å³ per atom, 6.70 g/cm³", "Neighbours: Ba1 has 11 O at 2.66 to 3.45 Å [1 more O at 3.62 Å]. Ba2 has 9 O at 2.61 to 3.38 Å [1 more O at 3.56 Å]. In1 has 6 O at 2.10 to 2.35 Å [InO₆ octahedron, uneven bonds, angles 78 to 97°]. In2 has 6 O at 2.11 to 2.37 Å [InO₆ octahedron, uneven bonds, angles 77 to 105°]. In3 has 6 O at 2.14 to 2.39 Å. In4 has 6 O (5 at 2.08 to 2.36 and 1 at 2.72 Å). O1 has 2 In at 2.10 and 2.11 Å (164° apart) and 4 Ba (3 at 2.70 to 2.87 and 1 at 3.26 Å). O2 has 2 In at 2.16 and 2.18 Å (163° apart) and 4 Ba at 2.66 to 3.25 Å. O3 and O4 have 3 In at 2.11 to 2.28 Å and 3 Ba (1 at 2.62 to 2.71 and 2 at 3.16 to 3.38 Å). O5 has 3 In (1 at 2.08, 1 at 2.35 and 1 at 2.36 Å) and 3 Ba (1 at 2.66, 1 at 3.23 and 1 at 3.30 Å). O6 has 3 In (1 at 2.15, 1 at 2.16 and 1 at 2.19 Å) and 2 Ba at 2.61 and 3.45 Å. O7 has 4 In at 2.18 to 2.39 Å. O8 has 4 In (3 at 2.14 to 2.35 and 1 at 2.72 Å) and 1 Ba at 3.38 Å. The shortest In–In distance is 3.08 Å and Ba–In 3.48 Å.", "Formation energy: −2.221 eV per atom, from bcc Ba (space group Im-3m), tetragonal In (space group I4/mmm) and O₂ molecules.", "Magnetism: no moments survive from a start with parallel spins.", "Band gap (LAK): 1.95 eV, direct, at Γ."]}, "run_times": {"this_calculation": ["The learned potential PET-MAD, first guess at the structure, which DFT may not use (56 atoms): 16 s on 4 vCPUs (Intel Xeon).", "VASP, LAK single point, 2 runs (56 atoms): 73 min (8 k-points, spin-polarised, light settings) and 83 min (30 k-points) on 16 vCPUs.", "The learned potential PET-OMat, finite-difference Hessian to precondition DFT's relaxation (56 atoms): 21 s on 4 vCPUs (AMD EPYC).", "VASP, LAK relaxation (56 atoms, 8 k-points, 5 steps): 94 min on 16 vCPUs (AMD EPYC).", "VASP, LAK single point with band energies (56 atoms, 12 k-points, bands at 45 k-points): 2.2 h on 16 vCPUs (AMD EPYC).", "Together these used 101 vCPU-hours."]}}